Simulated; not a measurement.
{"formula": "BiVO4", "space_group": "I4_1/amd", "property": "surface energy and band edges", "of": {"face": "(1 0 1)", "termination": "Bi, with 2 O at 0.39 Å beneath it as cut"}, "method": {"name": "r²SCAN on a slab, with HSE06 for the band edges that are marked so", "program": "dft", "known_error": "In our tests on ten faces, ionisation energies were on average 0.4 eV off in HSE06 and 0.8 in r²SCAN, and up to 1.1 and 1.7 too low (MgO), and seven faces' affinities 0.3 and 0.4 eV off on average, and up to 0.9 and 1.2; the surface energy is untested."}, "notes": ["The cut breaks 16.9 Bi–O (2.39 to 2.51 Å) bonds per nm², for the two new faces together.", "The slab is bare and stoichiometric. A learned potential (PET-OMat) chose its cut and starting positions, from which r²SCAN relaxed it, with its middle held. A reconstruction may have been missed.", "The remaining notes are on the crystal's structure and ground state.", "With spin–orbit coupling a gap in r²SCAN is usually too narrow, so it needn't be nearer the real one than the gap without."], "values": {"surface_energy_J_per_m2": 0.47, "ionisation_energy_eV": 6.11, "electron_affinity_eV": 3.25, "ionisation_energy_hse06_eV": 6.56, "electron_affinity_hse06_eV": 2.82, "gap_at_face_eV": 2.86, "tensile_surface_stress_averaged_over_directions_N_per_m": 0.6, "outer_atoms_move_out_from_slab_middle_A": {"Bi": -0.3}}, "structure": {"origin_choice": 2, "cell": {"a": 7.303, "c": 6.441}, "sites": [["Bi", "4a", 0, 0.75, 0.125], ["V", "4b", 0, 0.25, 0.375], ["O", "16h", 0, 0.0689, 0.2059]], "relaxed_in": "r²SCAN", "starting_structure": "a measured one from the Crystallography Open Database", "slab": {"atoms": 60, "thickness_A": 24.2, "surface_cell": {"a": 6.09, "b": 6.09, "gamma": 106.3}}}, "ground_state": {"method": "r²SCAN", "program": "dft", "energy_above_hull_meV_per_atom": 0, "magnetic_order": "none"}, "notes_on_the_results": {"notes": ["The values leave out spin–orbit coupling, which takes the crystal's gap from 2.86 to 2.66 eV, and can move both band edges.", "The remaining notes are on the crystal's structure and ground state.", "Without spin–orbit coupling, a wide gap in r²SCAN of an oxide of Bi is typically within about 10% of the measured edge of absorption."]}, "run_times": {"this_property": ["The learned potential PET-OMat, first guess at the structure, which DFT may not use (12 atoms): 10 s on 4 vCPUs (AMD EPYC).", "The learned potential PET-OMat, screening and relaxations of candidate slabs, 3 runs (at most 128 atoms): from 55 s (1 face) to 9.8 min (13 faces) on 16 vCPUs (AMD EPYC), summing to 12 min.", "r²SCAN relaxation in a fixed cell, 6 runs (9 k-points, cell with vacuum): from 14 s (24 atoms, 6 steps) to 24 s (60 atoms, 6 steps) on 16 vCPUs (AMD EPYC), summing to 2.0 min.", "r²SCAN single point, 8 runs: from 8 s (12 atoms, 80 k-points) to 33 s (36 atoms, 12 k-points, cell with vacuum) on 4 vCPUs (AMD EPYC), summing to 2.4 min.", "r²SCAN single point, 4 runs (cell with vacuum): from 14 s (36 atoms, 16 k-points) to 25 s (60 atoms, 16 k-points) on 16 vCPUs (AMD EPYC), summing to 78 s.", "r²SCAN single point with band energies, 3 runs (cell with vacuum): from 25 s (36 atoms, 16 k-points, bands at 20 k-points) to 38 s (60 atoms, 16 k-points, bands at 13 k-points) on 16 vCPUs (AMD EPYC), summing to 1.7 min.", "r²SCAN single point with band energies, 2 runs (12 atoms, bands at 1 k-point): 6 s (45 k-points) and 7 s (4×4×4 k-mesh) on 4 vCPUs (AMD EPYC).", "HSE06 single point with band energies (12 atoms, 4×4×4 k-mesh, bands at 3 k-points): 24 s on 16 vCPUs (AMD EPYC).", "HSE06 single point, 3 runs (4 k-points, cell with vacuum): from 1.7 min (24 atoms) to 3.8 min (36 atoms) on 16 vCPUs (AMD EPYC), summing to 9.1 min.", "Together these used 7.3 vCPU-hours.", "These runs were for 3 cuts of its faces together."]}}